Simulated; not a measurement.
{"formula": "Cs2Hg6S7", "space_group": "P4_2nm", "property": "relaxed structure and ground state", "method": {"name": "BEEF-vdW", "program": "VASP 6.6.1", "in_general": "The crystal is relaxed with density functional theory in VASP, a plane-wave PAW code, using BEEF-vdW, a nonlocal van der Waals functional that was trained on molecules, solids and surfaces, with spin. DFT starts from a learned potential's guess (PET-MAD or PET-OMat) where that lies near the starting structure, and from the starting structure too where the guess goes far. A few collinear magnetic orders are tried wherever a moment survives, and the relaxation keeps the starting symmetry unless such an order lowers it. All this is at 0 K, for perfectly ordered crystals, without zero-point energy, spin–orbit coupling or a Hubbard U. VASP gives the energies, forces and stresses, and our own optimiser moves the atoms and the cell, with the stress corrected for the finite cutoff."}, "structure": {"cell": {"a": 14.496, "c": 4.301}, "sites": [["Cs", "4c", 0.1707, 0.1707, 0], ["Hg", "4c", 0.4032, 0.4032, 0.1111], ["Hg", "8d", 0.071, 0.6532, 0.0019], ["S", "2a", 0, 0, 0.2911], ["S", "4c", 0.3175, 0.3175, 0.4877], ["S", "8d", 0.025, 0.3091, 0.5014]], "relaxed_in": "BEEF-vdW", "starting_structure": "a measured one from the Crystallography Open Database", "before_relaxation": {"space_group": "P4_2nm", "cell": {"a": 14.063, "c": 4.189}, "sites": [["Cs", "4c", 0.1689, 0.1689, 0], ["Hg", "4c", 0.4008, 0.4008, 0.1013], ["Hg", "8d", 0.0741, 0.6525, 0.0085], ["S", "2a", 0, 0, 0.2851], ["S", "4c", 0.3172, 0.3172, 0.5038], ["S", "8d", 0.0207, 0.308, 0.5071]]}}, "values": {"volume_Å3_per_atom": 30.13, "density_g_per_cm3": 6.22, "formation_energy_eV_per_atom": -0.341, "band_gap_eV": 0.66, "least_direct_gap_eV": 0.67, "magnetic_order": "none"}, "measured": ["Measured at 215 K: a = 14.063 Å and c = 4.189 Å (Bugaris and Ibers, Acta Crystallographica E, 2008; COD 2219453). The relaxed volume is 9.1% larger. In the measured cell, the relaxed fractional coordinates put every atom within 0.08 Å of its measured place."], "notes_on_the_results": {"notes": ["Relaxed Cs₂Hg₆S₇: space group P4_2nm, 30 atoms in the primitive cell, 30.13 Å³ per atom, 6.22 g/cm³", "Neighbours: Cs has 7 S at 3.62 to 3.73 Å. Hg1 has 3 S (1 at 2.39, 1 at 2.42 and 1 at 3.21 Å, the nearest two 172° apart) [HgS₃, flat, with angles of 88, 99 and 172°; 3 more S at 3.53 to 3.58 Å]. Hg2 has 4 S (1 at 2.55, 2 at 2.62 and 1 at 2.88 Å) [HgS₄, with angles of 96 to 121°]. S1 has 2 Hg at 2.42 Å (111° apart) and 2 Cs at 3.72 Å. S2 has 4 Hg (1 at 2.39, 2 at 2.88 and 1 at 3.21 Å) and 2 Cs at 3.67 and 3.73 Å. S3 has 3 Hg (1 at 2.55 and 2 at 2.62 Å) and 2 Cs at 3.62 Å. The shortest Hg–Hg distance is 3.97 Å.", "Formation energy: −0.341 eV per atom, from bcc Cs (space group Im-3m), fcc Hg (space group Fm-3m, not its usual form; BEEF-vdW hardly binds mercury, so this is a much expanded insulator, and not the metal) and orthorhombic S₈ (space group Fddd).", "Magnetism: no moments survive from a start with parallel spins.", "Band gap (BEEF-vdW): 0.66 eV, indirect, from a point near k = (0.22, 0, 0) to Γ. At their nearest, the two edges' k-points lie 0.10 Å⁻¹ apart. The least direct gap is 0.67 eV, at Γ. Here k is in the reciprocal axes of the conventional cell."]}, "run_times": {"this_calculation": ["VASP, BEEF-vdW single point, 3 runs (30 atoms): from 3.4 min (6 k-points, spin-polarised, light settings) to 8.2 min (32 k-points) on 32 vCPUs (AMD EPYC), summing to 18 min.", "The learned potential PET-OMat, finite-difference Hessian to precondition DFT's relaxation (30 atoms): 11 s on 4 vCPUs (AMD EPYC).", "VASP, BEEF-vdW relaxation (30 atoms, 12 k-points, 3 steps): 12 min on 32 vCPUs (AMD EPYC).", "VASP, BEEF-vdW single point with band energies (30 atoms, 20 k-points, bands at 53 k-points): 20 min on 32 vCPUs (Intel Xeon).", "Together these used 26 vCPU-hours."]}}